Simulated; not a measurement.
{"formula": "Ta4NbGeB2", "space_group": "I4/mcm", "property": "electric field gradients and quadrupole couplings", "method": {"name": "r²SCAN", "program": "dft", "known_error": "In our tests on 74 crystals, 83 quadrupole couplings of various elements lay typically 10% from the measured ones, and within 25% four times in five, though small ones can be far off."}, "notes": ["The gradients are for atoms at rest. Vzz is the tensor's principal value of largest size. A coupling is the size of eQVzz/h, for the isotope's tabulated quadrupole moment Q (Stone, IAEA, INDC(NDS)-0833, 2021).", "Spin–orbit coupling is left out, which can move the gradients at and beside Ta. In our tests it moved some heavy elements' by next to nothing, and Bi's in Bi₂Se₃ by over half."], "caution": "Some of these results are doubtful; see the notes after them.", "structure": {"cell": {"a": 6.256, "c": 11.605}, "sites": [["Ta", "16l", 0.1668, 0.6668, 0.1368], ["Nb", "4c", 0, 0, 0], ["Ge", "4a", 0, 0, 0.25], ["B", "8h", 0.3828, 0.8828, 0]], "relaxed_in": "r²SCAN", "starting_structure": "a calculated one, made by putting other elements into a structure from the Materials Project or the Crystallography Open Database and relaxing it with the learned potential PET-OMat"}, "values": {"sites": {"Ta": {"Vzz_1e21_V_per_m2": -13.0, "asymmetry": 0.42, "isotope": "181Ta", "quadrupole_coupling_size_MHz": 994, "highest_NQR_line_MHz": 209}, "Nb": {"Vzz_1e21_V_per_m2": 8.91, "asymmetry": 0.0, "isotope": "93Nb", "quadrupole_coupling_size_MHz": 68.9, "highest_NQR_line_MHz": 11.5}, "Ge": {"Vzz_1e21_V_per_m2": 3.14, "asymmetry": 0.0, "isotope": "73Ge", "quadrupole_coupling_size_MHz": 14.9, "highest_NQR_line_MHz": 2.48}, "B": {"Vzz_1e21_V_per_m2": 0.74, "asymmetry": 0.27, "Vzz_axis": "at right angles to c (towards a neighbouring B)", "isotope": "11B", "quadrupole_coupling_size_MHz": 0.731, "highest_NQR_line_MHz": 0.37}}}, "ground_state": {"method": "r²SCAN", "program": "dft", "energy_above_hull_meV_per_atom": 2, "magnetic_order": "none"}, "notes_on_the_results": {"notes": ["By Löwdin's projections, B's p orbital along the axis of Vzz holds 0.80 electrons, and the two across it 0.96 each on average. These counts move charge from anions to cations, so they compare only between sites with like neighbours, and to about 0.03 electron. In our tests an imbalance of under 0.2 electron followed the gradient poorly.", "At Ta, Nb and Ge, a coarser mesh of k-points may change the gradient by up to a quarter, or by 0.04 × 10²¹ V/m² where it is small."]}, "run_times": {"this_property": ["r²SCAN single point with electric field gradients (16 atoms, 800 k-points): 13 s on 16 vCPUs (AMD EPYC).", "r²SCAN single point with electric field gradients (16 atoms, 432 k-points): 22 s on 4 vCPUs (AMD EPYC).", "r²SCAN single point (16 atoms, 432 k-points): 34 s on 4 vCPUs (AMD EPYC).", "Together these used 7.2 vCPU-minutes."]}}